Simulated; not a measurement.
{"formula": "KLiAgF6", "space_group": "C2", "property": "magnetocrystalline anisotropy and orbital moments", "method": {"name": "r²SCAN with spin–orbit coupling, by second variation with a local stand-in for r²SCAN's exchange–correlation kernel in the spins' response", "program": "dft", "known_error": "Our tests hardly cover such a crystal, and so don't give its error."}, "notes": ["These values belong to the calculated collinear order, which may well not be the real one, and another order would have others.", "Orbital moments are means over a site's atoms, within atomic spheres, in second variation, and positive where parallel to the atom's spin.", "With 4d and 5d ions we have set three insulators against measurements, whose sizes are uncertain by a factor of two or three. For SrRu₂O₆ and NaOsO₃ r²SCAN gave the measured easy axis, but a smaller size, by up to about five times, or fifteen with canting left out. For (NH₄)₂ReF₆, with rubidium standing in for its ammonium, it gave about twice the size that a powder's susceptibility suggests, and the other sign.", "The finest k-mesh has 1,000 points, with 86 empty bands and a smearing of 0.05 eV.", "The anisotropy is for 0 K, and includes the dipolar energy. We haven't tested the orbital moments against measurements.", "An element's sites are numbered as they come in the structure.", "The remaining notes are on the crystal's structure and ground state.", "r²SCAN can choose the wrong magnetic order, or give one to a crystal that really has none."], "caution": "Some of these results are doubtful; see the notes after them.", "structure": {"cell": {"a": 5.372, "b": 8.92, "c": 5.827, "beta": 91.2}, "sites": [["K", "2a", 0, 0, 0], ["Li", "2b", 0, 0.6796, 0.5], ["Ag", "2b", 0, 0.3361, 0.5], ["F", "4c", 0.137, 0.496, 0.6846], ["F", "4c", 0.1707, 0.1869, 0.6842], ["F", "4c", 0.1821, 0.8152, 0.7002]], "relaxed_in": "r²SCAN", "starting_structure": "a calculated one from the Alexandria database"}, "values": {"anisotropy_constant_MJ_per_m3": 0.22, "anisotropy_energy_meV_per_magnetic_atom": 0.19, "easy_axis": "[1 0 −0.64]", "hard_axis": "[304]", "direction_is_clear_of_the_known_error": null, "spin_magnetisation_T": 0.08, "orbital_moments_μB": {"spins along [1 0 −0.64]": {"Ag": 0.004, "F3": 0.0}, "spins along b": {"Ag": 0.067, "F3": -0.004}}}, "ground_state": {"method": "r²SCAN", "program": "dft", "energy_above_hull_meV_per_atom": 37, "magnetic_order": "ferromagnetic", "kind_of_order_is_decided_in_this_method": false}, "notes_on_the_results": {"notes": ["These values may be far off, even in sign, since it is an insulator whose Ag has 4 of one spin's d orbitals, and 3 of the other's, over 80% full.", "Spin–orbit coupling is added to the collinear state by second variation. In r²SCAN the spin moments within atomic spheres are Ag 0.38, F2 0.04, F3 0.23 μB. Without spin–orbit coupling, and on a rough k-mesh, the gap is about 0.7 eV.", "The easiest direction comes out as [1 0 −0.64]. Spins along b cost 0.189 meV per magnetic atom more, and along [304], the hardest, 0.205. The barrier between the first two is K = 0.217 MJ/m³, to within about 0.001 from the k-points and their smearing. In our tests on insulators semilocal functionals have missed by as much as this K, so which direction is easiest is in some doubt.", "In meV per magnetic atom, the energy along b less that along [1 0 −0.64] is made of +0.186 from spin–orbit coupling in second variation and +0.003 from the dipolar fields of every atom's moment, an anion's too (without a sample's shape). Half the change in each element's spin–orbit energy is K +0.000, Li +0.000, Ag +0.210, F −0.013. That splits what two elements cause together equally between them, and would add up to the first part if second order were exact.", "The anisotropy field 2|K|/M would be 6.5 T and the hardness 6.25, but no field, magnetic hardness or energy product is given as a value where μ₀M is under 0.2 T.", "The remaining notes are on the crystal's structure and ground state.", "The magnetic order is undecided, since the lowest states are too close to rank with confidence.", "The gap depends on the order: in r²SCAN and on the same k-points, another state, with opposed spins and no net moment, has a gap that is 0.06 eV wider.", "Without a U, the gap in r²SCAN of a compound with moments on an open d shell can be several times too narrow."]}, "run_times": {"this_property": ["r²SCAN single point with force-theorem magnetic anisotropy (9 atoms, 5×5×5 k-mesh, spin-polarised): 1.8 min on 4 vCPUs (Intel Xeon).", "r²SCAN single point with force-theorem magnetic anisotropy (9 atoms, 5×5×5 k-mesh, 10×10×10 k-mesh for the non-self-consistent bands, spin-polarised): 2.6 min on 16 vCPUs (Intel Xeon).", "pymatgen, Ewald sums of magnetic dipoles: 1 s on 4 vCPUs (Intel Xeon).", "Together these used 50 vCPU-minutes."]}}